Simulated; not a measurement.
{"formula": "CsAc3F10", "space_group": "Fm-3m", "property": "lattice thermal conductivity", "of": {"temperature_K": 600}, "method": {"name": "the phonons' Boltzmann equation with three-phonon, four-phonon and isotope scattering, and wave-like tunnelling between branches, on forces from r²SCAN", "program": "The DFT code, phono3py 4.13 and FourPhonon 1.3, with our own scripts for the force constants", "known_error": "In our tests near 300 K, some in PBEsol, crystals that were too anharmonic for this method or had imaginary modes came out at 0.3 to 4 times the measured value."}, "notes": ["The crystal is taken as perfectly ordered, and any mixing of its elements on one kind of site, as in a solid solution, would usually lower the conductivity, and greatly if their masses differ widely.", "An element's sites are numbered in the order in which the structure lists them.", "Ac is taken as one isotope, and the defects that radioactive decay leaves in a real crystal, which lower its conductivity, are left out.", "Wavevectors q are in the reciprocal axes of the conventional cell.", "The vibrations are calculated without spin–orbit coupling, which can shift them with such heavy atoms.", "The remaining notes are on the crystal's structure and ground state.", "The gap of a halide in r²SCAN is typically 25 to 35% too narrow, by our tests.", "With spin–orbit coupling a gap in r²SCAN is usually too narrow, so it needn't be nearer the real one than the gap without."], "caution": "Some of these results are doubtful; see the notes after them.", "values": {"conductivity_W_per_m_K": null}, "structure": {"cell": {"a": 12.818}, "sites": [["Cs", "8c", 0.25, 0.25, 0.25], ["Ac", "24e", 0.2603, 0, 0], ["F", "32f", 0.3902, 0.3902, 0.3902], ["F", "48h", 0, 0.1654, 0.1654]], "relaxed_in": "r²SCAN", "starting_structure": "a calculated one from the Alexandria database"}, "ground_state": {"method": "r²SCAN", "program": "dft", "energy_above_hull_meV_per_atom": 43, "magnetic_order": "none"}, "notes_on_the_results": {"notes": ["The conductivity isn't settled, since at 600 K the calculated widths of its phonons are on average 17.9% of their frequencies, counting none as over 100%, and we trust this perturbation theory only up to 8%. Without four-phonon scattering, whose calculated rates are unsure once they are so high, the mean width would be 10.6%. The fitted force constants give no imaginary phonon.", "The solution itself came to 0.75 W/(m K), as a mean over directions. That and the figures below may be far off, and count as no values. In our tests, crystals that were too anharmonic mostly came out at 0.4 to 0.9 times their measured conductivities, but CuI at 4 times. The force constants were fitted to the forces in 28 randomly displaced supercells, with Born charges found by perturbation theory with r²SCAN.", "The heat capacity is 2.15 MJ/(m³ K). In displacements as large as classical thermal motion's, the cubic forces are 29% of the harmonic ones. The strongest bonds set that figure, which says little of a loosely held atom. Over all the modes, most of which carry little heat, the phonons' widths are on average 17.9% of their frequencies, and would be 10.6% without four-phonon scattering. Four-phonon collisions make 31% of the scattering of those that carry the heat.", "Half of the heat is carried by phonons below 31 cm⁻¹, and nine tenths below 120, in a spectrum that reaches 465 and whose widest gap runs from 360 to 423. Half is carried by free paths of over 8.5 nm, in modes that hold 0.45% of the heat capacity. Half is carried by phonons that are faster than 1.8 km/s, and half by those that live longer than 4.9 ps. These medians follow whichever modes still carry the heat, so more scattering can raise them.", "By frequency, in steps of 20 cm⁻¹ from zero, the shares of the heat are 29, 48, 4, 7, 2, 1, 1, 2, 1 and 1%, with 4% above 200. By branch, counted from the lowest at each wavevector, the first 6 carry 28, 32, 5, 6, 1 and 7%, and the other 78 together 22%.", "These are the 8 modes with the largest shares of the heat on this mesh of 125 wavevectors, each with its number of equivalent wavevectors, its frequency, speed and lifetime, and their joint share: branch 1 at q = (1/5, 1/5, 1/5), ×8, 18 cm⁻¹, 1.8 km/s, 18 ps, 14.5%; branch 2 at q = (1/5, 1/5, 1/5), ×8, 18 cm⁻¹, 1.8 km/s, 18 ps, 14.5%; branch 1 at q = (2/5, 0, 0), ×6, 23 cm⁻¹, 2.0 km/s, 9.5 ps, 6.6%; branch 2 at q = (2/5, 0, 0), ×6, 23 cm⁻¹, 2.0 km/s, 9.5 ps, 6.6%; branch 6 at q = (1/5, 1/5, 1/5), ×8, 35 cm⁻¹, 3.4 km/s, 2.2 ps, 6.4%; branch 4 at q = (2/5, 0, 0), ×6, 38 cm⁻¹, 3.2 km/s, 2.7 ps, 5.1%; branch 2 at q = (2/5, 2/5, 0), ×12, 31 cm⁻¹, 1.8 km/s, 5.0 ps, 4.7%; branch 3 at q = (3/5, 1/5, 1/5), ×24, 34 cm⁻¹, 1.7 km/s, 2.9 ps, 4.4%. The modes nearest Γ also stand for the longer waves that the mesh misses, so their shares, and those of the lowest frequencies, depend on the mesh. The four-phonon rates are sampled at random, so the lifetime and share of a mode that is scattered mostly that way can be far off.", "It would be 28% higher without four-phonon scattering, the same with one isotope of each element, and the same by relaxation times. Tunnelling between modes gives 53% of it, or 0.40 W/(m K), which is left out of the shares of the heat above. Our own correction for the longest sound waves, which phono3py's mesh samples poorly, gives 11% of the conductivity. In grains of 100 nm, whose walls scatter every phonon, it is 0.70 W/(m K), or 93% as much. That includes 0.40 W/(m K) of tunnelling, which was calculated again with the walls' scattering added to the modes' widths. Of the heat in those grains, tunnelling aside, half is carried below 32 cm⁻¹ and nine tenths below 142, and the lowest three branches carry 60%. Tunnelling isn't calculated again for the mean values without four-phonon scattering and with one isotope of each element, but is held at 0.40 W/(m K).", "By the fitted force constants, the lowest optical mode at Γ is 28 cm⁻¹, with 72% of its kinetic energy on Ac and 28% on F (25% on F2); and the lowest mode of the waves that double the cell, at X, is 24 cm⁻¹, moving the atoms mostly across the wavevector, with 73% of its kinetic energy on Ac and 27% on F (23% on F2). Under 40 cm⁻¹ the fit can be off by tens of cm⁻¹, and can hide a weak instability. A mode can be low because its atoms are heavy, so these shares needn't show which atom is held most loosely.", "At 600 K its phonons are strongly damped. Heat then also shifts their frequencies, which is left out, and can change the value by a third or more.", "A separate calculation of its harmonic spectrum, by frozen waves, found no imaginary mode at its own wavevectors.", "The remaining notes are on the crystal's structure and ground state.", "The ground state's band edges weren't searched for again with spin–orbit coupling, so its gap with that may be too wide."]}, "run_times": {"this_property": ["Drawing of randomly displaced supercells: 2 s on 4 vCPUs (Intel Xeon).", "r²SCAN single point, 32 runs: from 27 s (84 atoms, 2 k-points) to 8.1 min (112 atoms, 4 k-points) on 16 vCPUs, summing to 66 min.", "r²SCAN DFPT permittivity and Born charges with their ground state (28 atoms, 16 k-points): 72 s on 16 vCPUs (Intel Xeon).", "phono3py and FourPhonon, phonon Boltzmann transport with three-phonon scattering and randomly sampled four-phonon processes, after a fit of force constants to given forces (28 atoms, 125 three-phonon q-points): 89 s on 16 vCPUs (AMD EPYC).", "Together these used 18 vCPU-hours."]}}